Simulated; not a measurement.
{"film": "amorphous In–Ga–Zn oxide (In:Ga:Zn = 3:1:1)", "defect": "an oxygen vacancy", "method": "Plane-wave PAW DFT in VASP 6.6.1, with the potentials In_d, Ga_d_GW, Zn, O and H, at 450 eV, in a periodic amorphous cell of about 72 metal atoms, made self-consistent at the one k-point (¼, ¼, ¼). Each run begins with a rough one in PBEsol, which in a charged cell gives a BRMIX warning, as it starts from neutral atoms. Every run is a single point at a structure that r²SCAN relaxed in our DFT code, in a cell that a learned potential had quenched. A defect's structure is a minimum from a search about one site. It needn't be the lowest there, nor its charge the stable one. The cell has one defect for about 100 O, and a uniform background cancels any charge. Its O are matched to the perfect film's by the least movement, which also names any vacant site, and a distance from the defect is from the nearest of that site and its H. The O K edge is the absorption of X-rays by one O's 1s electron, in the dipole approximation, as the mean of three polarisations. The cell is made self-consistent, without spin, with a whole 1s electron or half of one taken from that O and from the cell, in the meta-GGA r²SCAN or LAK. With that density held, the empty levels are found at four special k-points. A line's energy is its level, plus the cost in total energy of the whole hole in the same functional, plus one constant for each method, which puts crystalline ZnO's highest peak at 537.6 eV, the median of seven published spectra, which span 1.1 eV. Lines are Gaussians, 1 eV wide at half height, and there are no vibrations or excitations of a second electron. Everything is for 528 to 548 eV. The edge is where the cross-section first reaches 0.25 Mb, the mean energy is weighted by it, and a peak is a maximum that stands out by 3% of the highest. An initial-state shift is the depth of r²SCAN's 1s level with no hole, less the mean in the perfect cell. For that, the levels of the half of the atoms that lie furthest from the defect are aligned with the perfect cell's. The O is the hydroxyl's, or at a vacancy the one within 4 Å whose level the vacancy changes most, up or down. It's compared with the O at the same site of the perfect film. A film's spectrum would be the mean over all its O. The initial-state shifts aren't corrected for the charged defect's periodic images or background. In, Ga and Zn count as bonded to O within 2.65, 2.35 and 2.5 Å, and to H within 2.45, 2.2 and 2.25, and H to O within 1.3.", "film's_making": "The film is modelled by 8 cubic, periodic and stoichiometric cells of 168 atoms, with no surface and no hydrogen of their own. A learned potential cooled each from a melt, at 10 K/ps from 1,900 to 700 K, at no pressure. r²SCAN relaxed the cells to zero pressure, though a cube keeps a shear stress of about 1 GPa, and aged them: it put a vacancy (neutral, and +2) or a proton at each O, or a hydride beside each metal atom, relaxed, undid that and relaxed again, and kept any form that was over 0.04 eV lower with no O–O or metal–metal bond. A wider search can still find lower ones. A sputtered or ALD film isn't made so, and its structure may differ.", "known_errors": "At three sites in r²SCAN with a whole hole, a 3×3×3 mesh in place of the four k-points changed the cross-section by 1% on average, and moved the edge and peaks by at most 0.1 eV, though a faint peak can come or go. No larger cell was tried, and no second code has repeated a spectrum.", "lab_check": "Six measured peaks of crystalline β-Ga₂O₃, In₂O₃ and Mg(OH)₂ were compared with our nearest ones. On the scale that we had fixed beforehand, from the highest peaks of ZnO and MgO, r²SCAN's with a whole hole were 1.0 eV off on average, or 30% of the peaks' spacing, which misses our bar of 15%. That matched different peaks of MgO, so after seeing the spectra we set the scale here on ZnO alone. On it the miss is 0.5 eV (15%) with a whole hole in either functional, which is no fresh test. Half a hole does as well on the oxides, but gives no separate first peak in the hydroxide. The heights weren't checked, and we found no measured spectrum of a film like these or of a defect.", "series": "O K edges: oxygen vacancies in amorphous In–Ga–Zn oxide (In:Ga:Zn = 3:1:1)", "cell": {"name": "cell 2, site 72", "atoms_with_no_defect": "In42 Ga14 Zn14 O98", "side_Å": 12.91, "film's_density_g/cm³": 6.27}, "charge": "+2", "metals_about_the_vacant_site_in_the_perfect_film": "In3", "atoms_within_4_Å_of_the_defect_or_described_below,_by_their_numbers_in_this_cell,_xyz_in_Å": "the vacant site: 0.00 0.00 0.00; O 100: 1.87 -1.24 -1.23; In 36: 2.09 -1.33 0.87; In 1: -0.30 2.62 0.11; O 97: -1.43 -1.23 1.86; In 32: 0.07 -1.39 -2.31; O 151: 0.74 2.03 1.80; O 141: 1.28 2.37 -1.33; O 116: -0.81 -2.74 -1.01; In 20: -2.43 -2.00 0.12; O 72: -1.82 2.31 -1.30; O 137: 3.17 0.59 0.80; O 92: 0.76 -2.89 1.51; In 10: -2.50 0.46 2.44; O 105: -3.55 -0.19 0.49; Ga 48: 2.34 1.26 2.46; O 138: -1.93 -1.12 -2.88; O 118: 2.18 -0.61 2.90; O 127: -2.53 2.32 1.35; Ga 49: -0.55 -2.56 2.80; In 4: 3.25 1.95 -0.80; O 79: 0.88 -0.31 -3.81", "O": "atom 100", "is": "the most changed O within 4 Å", "neighbours_(and_how_many_O_each_metal_has)": "Ga at 1.88 Å (4 O), In at 2.10 Å (4 O), In at 2.12 Å (5 O)", "from_the_defect_Å": 2.56, "in_the_perfect_film": "Ga at 1.84 Å (4 O), In at 2.12 Å (5 O), In at 2.15 Å (6 O)", "moved_from_there_Å": 0.33, "initial-state_shift_in_r²SCAN_eV": 0.76, "of_which_the_change_from_the_perfect_film_eV": 0.7, "absorption_in_the_perfect_film": {"cross-section_in_Mb_at_every_0.5_eV_from_528_eV": {"r²SCAN, whole hole": "0.00 0.00 0.00 0.00 0.00 0.01 0.04 0.13 0.30 0.54 0.79 1.01 1.10 0.91 0.74 0.73 0.78 0.79 0.70 0.62 0.59 0.58 0.56 0.54 0.50 0.48 0.51 0.58 0.56 0.49 0.39 0.33 0.33 0.38 0.43 0.40 0.35 0.34 0.33 0.30 0.27", "r²SCAN, half a hole": "0.00 0.00 0.00 0.00 0.01 0.04 0.10 0.19 0.32 0.48 0.66 0.91 1.05 0.94 0.84 0.87 0.97 0.97 0.86 0.81 0.79 0.74 0.68 0.64 0.59 0.60 0.70 0.75 0.67 0.55 0.45 0.41 0.44 0.50 0.50 0.45 0.41 0.40 0.36 0.32 0.31", "LAK, whole hole": "0.00 0.00 0.00 0.00 0.00 0.01 0.05 0.14 0.31 0.54 0.80 1.00 1.07 0.90 0.73 0.69 0.76 0.76 0.66 0.59 0.57 0.56 0.53 0.51 0.49 0.47 0.50 0.57 0.55 0.48 0.39 0.32 0.32 0.37 0.41 0.39 0.35 0.34 0.32 0.29 0.27"}, "peaks_in_eV_(and_Mb)": {"r²SCAN, whole hole": "533.9 (1.10), 536.3 (0.80), 541.6 (0.58), 545.1 (0.43)", "r²SCAN, half a hole": "533.9 (1.05), 536.2 (0.99), 541.4 (0.75), 544.7 (0.51)", "LAK, whole hole": "533.9 (1.08), 536.2 (0.78), 541.7 (0.57), 545.1 (0.41)"}, "edge_eV": {"r²SCAN, whole hole": 531.87, "r²SCAN, half a hole": 531.73, "LAK, whole hole": 531.85}, "mean_energy_eV": {"r²SCAN, whole hole": 538.49, "r²SCAN, half a hole": 538.73, "LAK, whole hole": 538.48}}, "absorption_with_the_defect": {"cross-section_in_Mb_at_every_0.5_eV_from_528_eV": {"r²SCAN, whole hole": "0.00 0.00 0.00 0.00 0.00 0.01 0.05 0.15 0.45 0.83 0.99 0.98 0.95 0.93 0.74 0.60 0.57 0.57 0.58 0.55 0.54 0.55 0.58 0.64 0.67 0.61 0.55 0.53 0.57 0.54 0.44 0.34 0.30 0.31 0.32 0.33 0.29 0.27 0.28 0.28 0.28", "r²SCAN, half a hole": "0.00 0.00 0.00 0.00 0.01 0.03 0.09 0.24 0.49 0.76 0.92 0.93 0.95 1.00 0.88 0.78 0.75 0.76 0.72 0.65 0.65 0.70 0.72 0.76 0.75 0.70 0.68 0.73 0.76 0.66 0.51 0.41 0.39 0.40 0.40 0.36 0.32 0.32 0.31 0.30 0.29", "LAK, whole hole": "0.00 0.00 0.00 0.00 0.00 0.02 0.07 0.20 0.55 0.88 0.95 0.90 0.88 0.87 0.71 0.60 0.57 0.58 0.58 0.53 0.51 0.52 0.55 0.61 0.65 0.59 0.53 0.51 0.54 0.52 0.42 0.34 0.29 0.30 0.32 0.32 0.30 0.27 0.28 0.28 0.28"}, "peaks_in_eV_(and_Mb)": {"r²SCAN, whole hole": "533.1 (1.00), 539.9 (0.67), 542.1 (0.57), 545.3 (0.33)", "r²SCAN, half a hole": "534.4 (1.00), 539.7 (0.76), 541.9 (0.77)", "LAK, whole hole": "532.9 (0.95), 539.9 (0.65), 542.1 (0.54), 545.4 (0.33)"}, "edge_eV": {"r²SCAN, whole hole": 531.71, "r²SCAN, half a hole": 531.52, "LAK, whole hole": 531.6}, "mean_energy_eV": {"r²SCAN, whole hole": 538.28, "r²SCAN, half a hole": 538.47, "LAK, whole hole": 538.24}}, "change_from_the_perfect_film_eV": {"edge": {"r²SCAN, whole hole": -0.16, "r²SCAN, half a hole": -0.21, "LAK, whole hole": -0.24}, "mean energy": {"r²SCAN, whole hole": -0.21, "r²SCAN, half a hole": -0.26, "LAK, whole hole": -0.24}}, "run_times": ["r²SCAN ground state, with core levels and field gradients, in VASP, 2 runs (167 to 168 atoms): 664 to 867 s each on 16 vCPUs (AMD EPYC).", "r²SCAN single point with a core hole, and its absorption at that density, in VASP, 2 runs (167 to 168 atoms): 2,618 to 2,741 s each on 16 vCPUs (Intel Xeon).", "r²SCAN single point with half a core hole, and its absorption at that density, in VASP, 2 runs (167 to 168 atoms): 2,232 to 2,886 s each on 16 vCPUs (AMD EPYC).", "LAK single point with a core hole, and its absorption at that density, in VASP, 2 runs (167 to 168 atoms): 1,801 to 2,776 s each on 16 vCPUs (AMD EPYC).", "LAK ground state, with core levels and field gradients, in VASP, 2 runs (167 to 168 atoms): 545 to 1,365 s each on 16 vCPUs (AMD EPYC)."]}